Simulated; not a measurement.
{"film": "amorphous In–Ga–Zn oxide (In:Ga:Zn = 2:1:1)", "defect": "two added H, from a split H₂", "method": "Plane-wave PAW DFT in VASP 6.6.1, with the potentials In_d, Ga_d_GW, Zn, O and H, at 450 eV, in a periodic amorphous cell of about 72 metal atoms, made self-consistent at the one k-point (¼, ¼, ¼). Each run begins with a rough one in PBEsol, which in a charged cell gives a BRMIX warning, as it starts from neutral atoms. Every run is a single point at a structure that r²SCAN relaxed in our DFT code, in a cell that a learned potential had quenched. A defect's structure is a minimum from a search about one site. It needn't be the lowest there, nor its charge the stable one. The cell has one defect for about 100 O, and a uniform background cancels any charge. Its O are matched to the perfect film's by the least movement, which also names any vacant site, and a distance from the defect is from the nearest of that site and its H. r²SCAN and LAK are meta-GGAs, and HSE06 is a screened hybrid. A quadrupole coupling, as NMR sees it, is C_Q = eQV_zz/h, where V_zz is the largest principal value in size of the electric field gradient at the nucleus, with the atoms at rest and no spin. η is that tensor's asymmetry, from 0 to 1, and near 1 the sign of C_Q means little. Q is 2.85783 for ²H, −25.58 for ¹⁷O, 772 for ¹¹⁵In, 107 for ⁷¹Ga and 122 for ⁶⁷Zn, in mb (Pyykkö, Mol. Phys. 116, 1328, 2018), the last good to 8%. The cores are frozen, so their polarisation is left out. The atoms described are any H, any hydroxyl's O, the nearest metal to any H on metal and, where electrons are trapped, the nearby metal or pair of metals whose spheres gain most s electrons in r²SCAN. Beside an H, those must also match the metals that hold the electrons in our DFT code. If that leaves no O or no metal, the most changed one is added, which is that within 4 Å whose 1s level the defect moves most, up or down. In, Ga and Zn count as bonded to O within 2.65, 2.35 and 2.5 Å, and to H within 2.45, 2.2 and 2.25, and H to O within 1.3.", "film's_making": "The film is modelled by 8 cubic, periodic and stoichiometric cells of 171 atoms, with no surface and no hydrogen of their own. A learned potential cooled each from a melt, at 10 K/ps from 1,900 to 700 K, at no pressure. r²SCAN relaxed the cells to zero pressure, though a cube keeps a shear stress of about 1 GPa, and aged them: it put a vacancy (neutral, and +2) or a proton at each O, or a hydride beside each metal atom, relaxed, undid that and relaxed again, and kept any form that was over 0.04 eV lower with no O–O or metal–metal bond. A wider search can still find lower ones. A sputtered or ALD film isn't made so, and its structure may differ.", "known_errors": "Against PySCF's r²SCAN with all electrons in 11 small molecules, the gradients at In, Ga and Zn were on average 10 to 12% too small with the usual potentials, and 2 to 4% with semicore ones, which free the next s and p shells. With either they were about 4% too small at O, and 3% too large at H. In four cells of amorphous InGaZnO₄, semicore potentials raised In's by 10%, Ga's by 9% and Zn's by 4%. No value here is corrected for that. In five defects' cells with the usual potentials, a cutoff of 600 eV or four k-points moved an element's in r²SCAN by under 1% on average. No larger cell was tried, and no second code has repeated a film.", "lab_check": "Against seven measured couplings of Zn, Ga and O in crystalline oxides and hydroxides, r²SCAN's median miss was 20%, which misses our bar of 15%, LAK's 20% and HSE06's 18%. r²SCAN's were 20 to 26% too small at three Ga, 43% at the one Zn, and up to 17% too large at three O. With semicore potentials, which we tried afterwards, its median miss was 18%. We found none at In or H, or in a film.", "series": "Quadrupole couplings: split H₂ molecules in amorphous In–Ga–Zn oxide (In:Ga:Zn = 2:1:1)", "cell": {"name": "cell 4, site 163", "atoms_with_no_defect": "In36 Ga18 Zn18 O99", "side_Å": 13.0, "film's_density_g/cm³": 6.1}, "charge": "0", "hydrogen_is": "one H on metal and a hydroxyl", "atoms_within_4_Å_of_the_defect_or_described_below,_by_their_numbers_in_this_cell,_xyz_in_Å": "H 171: 0.00 0.00 0.00; H 172: -0.22 -1.16 -1.96; O 163: -0.18 -0.64 0.72; In 33: -1.37 0.10 -2.34; O 85: -0.05 1.60 -1.23; Zn 60: -1.06 0.36 2.24; Ga 41: 0.59 -2.63 -3.93; O 117: 1.69 -2.84 -2.47; In 27: 1.69 -1.79 0.87; O 149: -0.92 -1.74 -4.62; O 158: -3.00 -1.21 -2.84; O 110: -1.28 2.31 1.38; Ga 50: -1.41 2.66 -0.48; O 107: 2.94 -0.78 -0.53; O 148: 1.62 -1.06 -4.47; O 139: -0.79 -3.93 -3.32; In 30: 2.88 -1.05 -2.70; O 170: -2.68 1.46 -1.27; O 104: -0.94 1.33 -4.03; O 160: -2.14 -3.49 -0.56; In 18: -1.40 -2.84 1.18; Ga 37: -2.42 -2.77 -4.09; O 129: 0.39 -3.65 0.38; In 11: -0.63 -4.64 -1.35; O 131: 2.80 -0.50 2.19; O 115: -1.32 -1.83 2.88; O 127: 2.94 2.19 0.17; O 126: 0.33 0.28 3.68; In 2: -3.78 -2.53 -1.34; In 13: -0.20 0.01 -5.68", "about_this_form": ["This form is a minimum in r²SCAN, but not in HSE06. Relaxing it in HSE06 in our DFT code led to another structure, with a move of 0.6 Å. All values here, HSE06's included, are at r²SCAN's structure."], "nuclei": [{"nucleus": "²H of atom 171", "is": "a hydroxyl's H", "neighbours_(and_how_many_O_each_metal_has)": "nearest O at 0.981 and 2.02 Å; its O has Zn at 2.02 Å (5 O), In at 2.19 Å (6 O), In at 2.56 Å (5 O); H at 2.29 Å", "C_Q_MHz": {"r²SCAN": 0.25, "LAK": 0.249, "HSE06": 0.251}, "η": {"r²SCAN": 0.06, "LAK": 0.06, "HSE06": 0.06}}, {"nucleus": "²H of atom 172", "is": "an H on metal", "neighbours_(and_how_many_O_each_metal_has)": "In at 1.75 Å (4 O); nearest O at 2.59 and 2.73 Å; H at 2.29 Å", "C_Q_MHz": {"r²SCAN": 0.054, "LAK": 0.056, "HSE06": 0.054}, "η": {"r²SCAN": 0.1, "LAK": 0.1, "HSE06": 0.09}}, {"nucleus": "¹⁷O of atom 163", "is": "a hydroxyl's O", "neighbours_(and_how_many_O_each_metal_has)": "Zn at 2.02 Å (5 O), In at 2.19 Å (6 O), In at 2.56 Å (5 O); H at 0.981 Å", "from_the_defect_Å": 0.98, "in_the_perfect_film": "Zn at 1.92 Å (4 O), In at 2.09 Å (6 O), In at 2.11 Å (5 O)", "moved_from_there_Å": 0.43, "in_the_perfect_film_in_r²SCAN": {"C_Q_MHz": 4.04, "η": 0.8}, "C_Q_MHz": {"r²SCAN": 5.55, "LAK": -5.47, "HSE06": 5.69}, "η": {"r²SCAN": 0.91, "LAK": 0.99, "HSE06": 0.89}}, {"nucleus": "¹¹⁵In of atom 33", "is": "the nearest metal to an H on metal", "neighbours": "O at 2.13, 2.16, 2.17 and 2.28 Å; H at 1.75 Å; nearest metal Ga at 3.16 Å", "from_the_defect_Å": 1.75, "in_the_perfect_film": "O at 2.07, 2.11, 2.13, 2.16 and 2.40 Å; nearest metal Ga at 3.11 Å", "moved_from_there_Å": 0.28, "in_the_perfect_film_in_r²SCAN": {"C_Q_MHz": 345, "η": 0.91}, "C_Q_MHz": {"r²SCAN": -322, "LAK": -317, "HSE06": -336}, "η": {"r²SCAN": 0.69, "LAK": 0.69, "HSE06": 0.68}}], "other_atoms_within_4_Å": {"columns": "the atom (and its neighbours), its distance from the defect in Å, C_Q in MHz in the perfect film in r²SCAN, the same here in r²SCAN, LAK and HSE06, and η here in r²SCAN", "rows": ["O 85 (In2Ga) 2.02 -3.52 2.67 2.46 2.77 0.50", "Zn 60 (5 O, was 4 O) 2.50 21.2 -13.2 -13.4 -13.5 0.91", "Ga 41 (5 O) 2.58 12.5 21.4 21.6 21.9 0.94", "O 117 (In2Ga) 2.59 3.94 4.26 3.91 4.53 0.72", "In 27 (6 O) 2.61 -164 83 82 87 0.96", "O 149 (InGa2Zn, was In2Ga2) 2.81 1.18 3.52 3.39 3.66 0.44", "O 158 (In3Ga) 2.92 2.87 1.32 1.20 1.41 0.37", "O 110 (Ga2Zn) 2.98 5.28 4.28 4.00 4.45 0.14", "Ga 50 (5 O) 3.05 -6.1 -16.5 -16.5 -17.0 0.65", "O 107 (In3Ga) 3.08 -1.96 -1.92 -1.92 1.97 0.99", "O 148 (In3Ga) 3.12 3.10 2.98 2.71 3.18 0.47", "O 139 (InGa3) 3.14 2.10 1.81 1.71 1.90 0.23", "In 30 (5 O) 3.18 270 291 287 306 0.59", "O 170 (In2GaZn) 3.30 0.44 -0.96 -0.91 -1.09 0.79", "O 104 (In4) 3.32 1.41 1.99 1.87 2.11 0.65", "O 160 (In3) 3.33 4.81 5.16 4.70 5.47 0.34", "In 18 (5 O) 3.38 -327 -504 -500 -537 0.42", "Ga 37 (6 O) 3.47 -15.9 -22.2 -22.6 -23.0 0.21", "O 129 (In4) 3.47 2.72 2.51 -2.40 2.71 0.98", "In 11 (6 O) 3.56 279 327 324 342 0.34", "O 131 (In3) 3.59 4.48 4.68 4.14 5.04 0.19", "O 115 (In2Zn2) 3.66 -3.71 -4.88 -4.58 -5.10 0.64", "O 127 (In3) 3.67 5.48 5.70 5.28 5.98 0.42", "O 126 (In2Zn2) 3.71 3.04 3.50 -3.27 3.66 1.00", "In 2 (6 O) 3.87 156 157 156 164 0.56", "In 13 (6 O) 3.90 54 -114 -112 -121 0.57"]}, "run_times": ["r²SCAN ground state, with core levels and field gradients, in VASP, 2 runs (171 to 173 atoms): 620 to 772 s each on 16 vCPUs (AMD EPYC, Intel Xeon).", "LAK ground state, with core levels and field gradients, in VASP (173 atoms): 882 s on 16 vCPUs (AMD EPYC).", "HSE06 ground state, with core levels and field gradients, in VASP (173 atoms): 4,040 s on 16 vCPUs (AMD EPYC)."]}